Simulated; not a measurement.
{"formula": "Ba8Sn4S15", "space_group": "Pca2_1", "property": "relaxed structure and ground state", "method": {"name": "r²SCAN+D3", "program": "dft", "in_general": "The crystal is relaxed with density functional theory in a plane-wave PAW code, using r²SCAN+D3, with spin. That is r²SCAN, a meta-GGA functional, with the D3(BJ) correction for dispersion forces. DFT starts from a learned potential's guess (PET-MAD or PET-OMat) where that lies near the starting structure, and from the starting structure too where the guess goes far. A few collinear magnetic orders are tried wherever a moment survives, and the relaxation keeps the starting symmetry unless such an order lowers it. All this is at 0 K, for perfectly ordered crystals, without zero-point energy, spin–orbit coupling or a Hubbard U. D3 adds an attraction between pairs of atoms, whose strength goes by their elements and their numbers of neighbours. It is used with Becke–Johnson damping and without its three-body term. D4 has one, but its pair terms differ too, since they depend on charges and have other fitted numbers. In the binding between layers, chains or molecules, that difference outweighed the triples in about half of 38 crystals that we compared. For some elements the pairs' strength can change abruptly with the number of neighbours, which put steps of up to 75 meV per atom in the energies of their measured crystals as we scaled the cells. Such steps turned up with Cr, Mn, Fe, Co, Ni, Ge, Mo, Tc, Ru, Pd, In, Sn, W, Re, Tl and Pb, though seldom with some of them."}, "notes": ["The dispersion term of r²SCAN+D3 can change abruptly with an atom's number of neighbours. As we scaled measured crystals' cells, this put steps of up to 6 meV per atom in the energies of some with Sn. We didn't check this crystal or its elements' references for such a step. One could make its cell and energy wrong."], "values": {"volume_Å3_per_atom": 28.81, "density_g_per_cm3": 4.39, "formation_energy_eV_per_atom": -1.753, "band_gap_eV": 2.37, "least_direct_gap_eV": 2.38, "magnetic_order": "none"}, "structure": {"cell": {"a": 28.725, "b": 8.516, "c": 25.436}, "sites": [["Ba", "4a", 0.0127, 0.156, 0], ["Ba", "4a", 0.0189, 0.5535, 0.1419], ["Ba", "4a", 0.0205, 0.0616, 0.3121], ["Ba", "4a", 0.0238, 0.3531, 0.4624], ["Ba", "4a", 0.1065, 0.7432, 0.3752], ["Ba", "4a", 0.1177, 0.7953, 0.7207], ["Ba", "4a", 0.1239, 0.4203, 0.9072], ["Ba", "4a", 0.1282, 0.2921, 0.7211], ["Ba", "4a", 0.1314, 0.908, 0.1938], ["Ba", "4a", 0.1313, 0.9452, 0.5401], ["Ba", "4a", 0.1377, 0.3941, 0.2541], ["Ba", "4a", 0.1385, 0.7545, 0.0365], ["Ba", "4a", 0.2232, 0.5637, 0.4547], ["Ba", "4a", 0.2252, 0.0832, 0.9896], ["Ba", "4a", 0.242, 0.4467, 0.1236], ["Ba", "4a", 0.2476, 0.9495, 0.3216], ["Sn", "4a", 0.0037, 0.0587, 0.1527], ["Sn", "4a", 0.0064, 0.5632, 0.3052], ["Sn", "4a", 0.1183, 0.3272, 0.0718], ["Sn", "4a", 0.1219, 0.9101, 0.8894], ["Sn", "4a", 0.1263, 0.4287, 0.5619], ["Sn", "4a", 0.1431, 0.1652, 0.4023], ["Sn", "4a", 0.2371, 0.4338, 0.8095], ["Sn", "4a", 0.2434, 0.9207, 0.6371], ["S", "4a", 0.0194, 0.2689, 0.8748], ["S", "4a", 0.0421, 0.0643, 0.7188], ["S", "4a", 0.0434, 0.7652, 0.6032], ["S", "4a", 0.0449, 0.5318, 0.7404], ["S", "4a", 0.0495, 0.8953, 0.0957], ["S", "4a", 0.0569, 0.7407, 0.8788], ["S", "4a", 0.0588, 0.4936, 0.0168], ["S", "4a", 0.0604, 0.2071, 0.2007], ["S", "4a", 0.062, 0.3924, 0.3473], ["S", "4a", 0.0631, 0.2568, 0.5773], ["S", "4a", 0.065, 0.0271, 0.4366], ["S", "4a", 0.0646, 0.7097, 0.257], ["S", "4a", 0.1063, 0.6035, 0.49], ["S", "4a", 0.1137, 0.0773, 0.9656], ["S", "4a", 0.1338, 0.5497, 0.1397], ["S", "4a", 0.1372, 0.0476, 0.3091], ["S", "4a", 0.1437, 0.0445, 0.8114], ["S", "4a", 0.1542, 0.5542, 0.6391], ["S", "4a", 0.1633, 0.5535, 0.7989], ["S", "4a", 0.1694, 0.0386, 0.6493], ["S", "4a", 0.1842, 0.4249, 0.0144], ["S", "4a", 0.1885, 0.768, 0.922], ["S", "4a", 0.1892, 0.9265, 0.4321], ["S", "4a", 0.1919, 0.284, 0.5293], ["S", "4a", 0.1927, 0.0916, 0.1129], ["S", "4a", 0.199, 0.6057, 0.3308], ["S", "4a", 0.2324, 0.279, 0.8881], ["S", "4a", 0.2353, 0.7619, 0.2098], ["S", "4a", 0.2425, 0.7733, 0.5558], ["S", "4a", 0.2446, 0.2667, 0.2375]], "relaxed_in": "r²SCAN+D3", "starting_structure": "a measured one from the Crystallography Open Database", "before_relaxation": {"space_group": "Pca2_1", "cell": {"a": 28.715, "b": 8.508, "c": 25.367}, "sites": [["Ba", "4a", 0.0126, 0.155, 0], ["Ba", "4a", 0.0182, 0.5545, 0.1428], ["Ba", "4a", 0.0201, 0.0617, 0.3128], ["Ba", "4a", 0.0239, 0.3533, 0.4631], ["Ba", "4a", 0.1069, 0.7438, 0.3759], ["Ba", "4a", 0.1172, 0.7947, 0.7213], ["Ba", "4a", 0.1237, 0.4208, 0.9069], ["Ba", "4a", 0.1281, 0.292, 0.7212], ["Ba", "4a", 0.1313, 0.9082, 0.1941], ["Ba", "4a", 0.1314, 0.9448, 0.5412], ["Ba", "4a", 0.1374, 0.394, 0.2546], ["Ba", "4a", 0.1377, 0.7536, 0.0368], ["Ba", "4a", 0.2237, 0.5648, 0.4554], ["Ba", "4a", 0.225, 0.084, 0.9904], ["Ba", "4a", 0.242, 0.4481, 0.1246], ["Ba", "4a", 0.248, 0.9487, 0.3218], ["Sn", "4a", 0.0038, 0.0591, 0.1528], ["Sn", "4a", 0.0069, 0.5638, 0.306], ["Sn", "4a", 0.1179, 0.3267, 0.0725], ["Sn", "4a", 0.122, 0.9118, 0.8902], ["Sn", "4a", 0.1266, 0.4293, 0.5622], ["Sn", "4a", 0.1437, 0.1656, 0.403], ["Sn", "4a", 0.2374, 0.4333, 0.8101], ["Sn", "4a", 0.2435, 0.9207, 0.6379], ["S", "4a", 0.019, 0.2703, 0.8754], ["S", "4a", 0.0418, 0.0651, 0.7185], ["S", "4a", 0.0433, 0.7652, 0.6038], ["S", "4a", 0.0449, 0.5318, 0.7425], ["S", "4a", 0.049, 0.8962, 0.0959], ["S", "4a", 0.0572, 0.7427, 0.8804], ["S", "4a", 0.0585, 0.493, 0.0175], ["S", "4a", 0.0601, 0.207, 0.201], ["S", "4a", 0.0618, 0.3917, 0.348], ["S", "4a", 0.0639, 0.257, 0.5784], ["S", "4a", 0.0655, 0.0273, 0.4373], ["S", "4a", 0.0646, 0.71, 0.2578], ["S", "4a", 0.1063, 0.6027, 0.4906], ["S", "4a", 0.114, 0.0793, 0.9661], ["S", "4a", 0.1334, 0.5503, 0.1401], ["S", "4a", 0.1372, 0.0476, 0.3097], ["S", "4a", 0.143, 0.0451, 0.8121], ["S", "4a", 0.154, 0.5554, 0.6393], ["S", "4a", 0.1642, 0.5537, 0.7987], ["S", "4a", 0.1698, 0.037, 0.6505], ["S", "4a", 0.1839, 0.4257, 0.015], ["S", "4a", 0.1883, 0.7699, 0.9224], ["S", "4a", 0.1893, 0.9266, 0.4327], ["S", "4a", 0.1919, 0.2851, 0.5299], ["S", "4a", 0.1932, 0.0919, 0.1142], ["S", "4a", 0.199, 0.6047, 0.3312], ["S", "4a", 0.2326, 0.2789, 0.8884], ["S", "4a", 0.235, 0.7611, 0.2101], ["S", "4a", 0.2425, 0.7746, 0.5566], ["S", "4a", 0.2443, 0.267, 0.2382]]}}, "measured": ["The calculation began from the structure of COD 4001863 (Luo et al., Chemistry of Materials, 2014, doi:10.1021/cm403369m)."], "notes_on_the_results": {"notes": ["Relaxed Ba₈Sn₄S₁₅: space group Pca2_1, 216 atoms in the primitive cell, 28.81 Å³ per atom, 4.39 g/cm³", "Neighbours: Ba1 has 7 S (6 at 3.10 to 3.46 and 1 at 3.99 Å) and 2 Sn at 3.83 and 3.98 Å [1 more S at 4.58 Å]. Ba2 and Ba3 have 8 S at 3.17 to 3.54 Å [more S from 4.18 Å]. Ba4 has 6 S at 3.04 to 3.26 Å [distorted BaS₆ trigonal prism]. Ba5 and Ba13 have 8 S at 3.12 to 3.62 Å. Ba6 and Ba8 have 7 S (6 at 3.07 to 3.22 and 1 at 3.68 Å) [1 more S at 4.12 to 4.24 Å]. Ba7 has 9 S (8 at 3.19 to 3.51 and 1 at 4.06 Å). Ba9 and Ba11 have 7 S at 3.02 to 3.43 Å. Ba10 and Ba15 have 8 S at 3.09 to 3.54 Å [more S from 4.23 Å]. Ba12 has 8 S at 3.15 to 3.80 Å and 1 Sn at 3.79 Å. Ba14 has 8 S at 3.08 to 3.36 Å. Ba16 has 8 S at 3.24 to 3.50 Å. Sn1, Sn2, Sn4, Sn5, Sn7 and Sn8 have 4 S at 2.35 to 2.43 Å [SnS₄, with angles of 95 to 122°]. Sn3 has 4 S (3 at 2.53 to 2.63 and 1 at 3.11 Å) [SnS₄, with angles of 84 to 167°; 1 more S at 3.44 Å]. Sn6 has 4 S (3 at 2.54 to 2.68 and 1 at 3.34 Å) [SnS₃ trigonal pyramid; 2 more S at 3.66 to 3.72 Å]. S1, S3, S5, S8, S14, S24, S27 and S30 have 1 Sn at 2.38 to 2.42 Å and 4 Ba at 3.05 to 3.68 Å. S2, S4, S6, S10, S18, S19, S20 and S28 have 1 Sn at 2.35 to 2.38 Å and 3 Ba at 3.07 to 3.47 Å. S7, S11, S12, S15, S16, S21, S22, S23 and S29 have 1 Sn at 2.41 to 2.68 Å and 5 Ba at 3.02 to 3.54 Å. S9 has 2 Sn at 2.41 and 3.34 Å and 4 Ba at 3.14 to 3.33 Å. S13 has 1 Sn at 2.43 Å and 5 Ba (4 at 3.15 to 3.49 and 1 at 3.99 Å). S17 has 1 Sn at 2.37 Å and 4 Ba (3 at 3.15 to 3.24 and 1 at 4.06 Å). S25 has 2 Sn at 2.42 and 3.11 Å and 4 Ba (3 at 3.13 to 3.35 and 1 at 3.80 Å). S26 has 1 Sn at 2.41 Å and 4 Ba (1 at 3.12, 1 at 3.19 and 2 at 3.25 Å). The shortest Ba–Sn distance is 3.71 Å and Ba–Ba 3.93 Å.", "Formation energy: −1.753 eV per atom, from bcc Ba (space group Im-3m), grey Sn (space group Fd-3m) and orthorhombic S₈ (space group Fddd).", "Magnetism: no moments survive from a start with parallel spins.", "Band gap (r²SCAN+D3): 2.37 eV, indirect, from the zone-boundary point k = (0, 0.5, 0) to Γ. The least direct gap is 2.38 eV, at Γ. Here k is in the reciprocal axes of the conventional cell."]}, "run_times": {"this_calculation": ["The learned potential PET-MAD, first guess at the structure, which DFT may not use (216 atoms): 28 s on 4 vCPUs (Intel Xeon).", "r²SCAN+D3 single point, 2 runs (216 atoms): 5.4 min (6 k-points) and 6.8 min (3 k-points, spin-polarised) on 16 vCPUs (Intel Xeon).", "r²SCAN+D3 relaxation (216 atoms, 3 k-points, 6 steps): 6.7 min on 16 vCPUs (Intel Xeon).", "r²SCAN+D3 single point with band energies, 2 runs (216 atoms, 3 k-points): 15 min (bands at 17 k-points) and 18 min (bands at 15 k-points) on 16 vCPUs (Intel Xeon).", "s-dftd3, D3 dispersion energies at several volumes (216 atoms): 2 s on 4 vCPUs (AMD EPYC).", "Together these used 14 vCPU-hours."]}}